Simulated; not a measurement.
{"formula": "BaPuS3", "space_group": "Pnma", "property": "magnetic ordering temperature, exchange couplings and magnons", "method": {"name": "r²SCAN+rVV10 fit to collinear orders' energies, with a classical Monte Carlo", "program": "The DFT code and UppASD 6.0.2", "known_error": "Our tests had too few crystals with such spins to give its error."}, "notes": ["The couplings are from the energies of collinear orders, with the relaxed crystal held. 19 runs were made, in cells of up to 40 atoms. The k-meshes have 16 to 36 points.", "The Curie–Weiss temperature is much rougher than an ordering temperature, and can have the wrong sign where couplings compete.", "With the same couplings, quantum spins S would have mean-field and Curie–Weiss temperatures (S + 1)/S times as large as these classical ones.", "The remaining notes are on the crystal's structure and ground state.", "A partly filled 5f shell has several states in r²SCAN, and a calculation can end in one that is up to 0.1 eV per atom above the lowest, with another gap and another ranking of the magnetic orders.", "r²SCAN puts the filled 5f levels of plutonium too high and the empty ones too low, so the real gap may be much wider than r²SCAN's.", "r²SCAN+rVV10 can choose the wrong magnetic order, or give one to a crystal that really has none."], "caution": "Some of these results are doubtful; see the notes after them.", "values": {"curie_temperature_K": null}, "structure": {"cell": {"a": 7.494, "b": 10.299, "c": 7.119}, "sites": [["Ba", "4c", 0.0629, 0.25, 0.4827], ["Pu", "4a", 0, 0, 0], ["S", "4c", 0.476, 0.25, 0.5851], ["S", "8d", 0.2013, 0.5435, 0.699]], "relaxed_in": "r²SCAN+rVV10", "starting_structure": "a calculated one from the Alexandria database"}, "ground_state": {"method": "r²SCAN+rVV10", "program": "dft", "energy_above_hull_meV_per_atom": 0, "magnetic_order": "ferromagnetic"}, "notes_on_the_results": {"notes": ["Because of the f moments of Pu, none of the figures below is given as a value.", "They are fitted to E = −Σ J e·e over pairs of unit vectors, so a positive J favours parallel spins. There are 7 couplings, out to 8.8 Å, which take in those of longer bonds. Of the couplings, 2 are too small to tell from none, and taken as none. The fit misses the energies by 0.60 meV per spin, where those energies span 41 meV per spin. So large a misfit could hide weak couplings that matter, so the results are rough. The spins are Pu 4.0 μB, by the orders' net moments. Spin–orbit coupling is left out, and the functional describes the f moments of Pu badly, so what follows may be far from the truth.", "The chief couplings in meV, each with the first atom's number of such neighbours: Pu–Pu +7.80 (2 at 5.15 Å), +6.10 (4 at 5.17 Å), +0.55 (2 at 7.12 Å), −0.32 (4 at 7.30 Å), +0.61 (2 at 7.49 Å).", "All of one atom's couplings add up to: Pu +41.1 meV.", "In the model this order is stable against every small turn, so no spiral, canting or other order lies lower.", "In a classical Monte Carlo (UppASD) it orders at 115 K, against 159 K in mean field. The Curie–Weiss temperature is +159 K for these classical spins.", "Magnons, by UppASD's linear spin-wave theory without anisotropy: their band is 40 meV wide, and the stiffness D of ħω = Dq² is 93 meV Å². That is an exchange stiffness A of 1.1 pJ/m.", "The remaining notes are on the crystal's structure and ground state.", "The ground state's moments on plutonium are the spins alone, without the orbital moments that spin–orbit coupling brings. The real moments on plutonium, and their order, may be quite different, or they may vanish."]}, "run_times": {"this_property": ["r²SCAN+rVV10 single point, 19 runs (spin-polarised): from 89 s (20 atoms, 36 k-points) to 5.6 min (40 atoms, 16 k-points) on 16 vCPUs, summing to 65 min.", "UppASD, classical Heisenberg Monte Carlo temperature scan with the model's ground state and spin waves (4 spins and 28 couplings per cell, supercells of some thousands of spins): 18 s on 16 vCPUs (Intel Xeon).", "Together these used 18 vCPU-hours."]}}